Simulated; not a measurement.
{"formula": "BaLu2O4", "space_group": "Pnma", "property": "point defect", "of": {"defect": "Ba on Lu's site", "site": ["Lu", "4c", 0.0724, 0.25, 0.3897]}, "method": {"name": "r²SCAN supercell at one k-point, searched from several starting structures in PBEsol, corrected for its size, and set against HSE06's band edges", "program": "VASP 6.6.1, with our DFT code for the band edges and the permittivity, and pydefect 0.10.1 for the correction"}, "notes": ["Only the nearest neighbours are listed, so longer bonds may be left out. An element's sites are numbered in the order in which the structure lists them.", "The remaining notes are on the crystal's structure and ground state.", "The gap in r²SCAN is typically 20 to 30% too narrow, by our tests."], "caution": "Some of these results are doubtful; see the notes after them.", "values": {"stable_charges": null, "transition_levels": null}, "structure": {"cell": {"a": 10.299, "b": 3.379, "c": 11.93}, "sites": [["Ba", "4c", 0.2463, 0.25, 0.1499], ["Lu", "4c", 0.0724, 0.25, 0.3897], ["Lu", "4c", 0.0782, 0.25, 0.8921], ["O", "4c", 0.07, 0.25, 0.5738], ["O", "4c", 0.2908, 0.25, 0.8461], ["O", "4c", 0.3866, 0.25, 0.5179], ["O", "4c", 0.4804, 0.25, 0.2825]], "relaxed_in": "r²SCAN", "starting_structure": "a calculated one from the Materials Project"}, "ground_state": {"method": "r²SCAN", "program": "our DFT code", "energy_above_hull_meV_per_atom": 0, "magnetic_order": "none"}, "notes_on_the_results": {"notes": ["Charges from +1 to −1 were calculated, in a supercell of 84 atoms whose images lie 10.1 Å apart. There, at one mean-value k-point, away from Γ, VASP relaxed 43 defect structures with PBEsol, and then, with r²SCAN, the best at each charge that the defect held. A relaxation stops, often at its first step in the second functional, once it is predicted to gain under 4 meV more in the first or 8 meV in the second, and that gain is counted. One that runs out of steps may have up to 50 meV left. The size correction (after Kumagai and Oba) uses a static permittivity of 16.3 to 18.8 by axis. Each of two sites of Lu had its own search through the charges. The numbers here are for the site Lu1, on which the defect costs least in PBEsol at a charge of −1.", "The band edges are HSE06's, by our DFT code, 4.7 eV apart. Aligned by the mean electrostatic potential, HSE06's valence-band top lies 0.92 eV below r²SCAN's, and its conduction-band bottom 0.28 eV above r²SCAN's, whose gap is 3.50 eV with the supercell's settings. Unless it is said below, a deep level stays put while those edges move, so its depth changes by that edge's shift.", "The defect's levels aren't settled, since r²SCAN puts Lu's 4f levels so high that they make much of the valence-band top, and would take a hole that belongs elsewhere.", "What follows is what came out all the same, and none of it is settled. As the Fermi level rises through the gap, the defect's charge goes from 0 to −1. (0/−1) lies 0.77 eV above the valence-band top and 3.92 eV below the conduction-band bottom: its hole traps itself on a single O (one with 3 Ba and 2 Lu neighbours). That comes from the closed shell's own orbital, counted from the band edge, which avoids the self-interaction that spreads such a carrier. This level moves with that edge, so HSE06's shift is no part of its depth.", "At a charge of −1, it has 6 O at 2.49 to 2.66 Å, where Lu had 6 O at 2.20 to 2.28 Å, and lies 0.3 Å off the site. At a charge of 0 the defect has the trapped hole. 55% of its orbital is on one O, with 16% in all on two more O and 7% on one Ba nearby. The first O's 2 bonds to Lu, of 2.22 Å, lengthen by 0.08 Å, and its 3 bonds to Ba, of 2.49 to 2.68 Å, lengthen by between 0.01 and 0.04 Å.", "At a charge of +1 it can rearrange, but the best such structure that was found misses being stable by 0.21 eV where it comes nearest: it has 7 O at 2.43 to 2.87 Å, where Lu had 6 O at 2.20 to 2.28 Å, and lies 0.6 Å off the site, and one O atom has moved 1.0 Å off its site, and two O have formed a bond of 1.51 Å.", "Formation energy, not settled: 1.09 eV with the Fermi level in mid-gap (2.67 eV at the valence-band top and −1.25 eV at the conduction-band bottom), under the conditions of growth that favour the defect most, with chemical potentials, counted from the elements at 0 K, of −4.62 eV for Ba and −8.01 eV for Lu, in equilibrium with O₂ gas at 1000 K and 1 bar and solid Ba₃Lu₄O₉ from the Materials Project. Under the conditions that favour it least, it costs 2.34 eV more. Where the energy is below zero, the defect would form until it had moved the Fermi level.", "At a charge of 0 the defect can capture an electron from the conduction-band bottom, which frees 3.92 eV. Its luminescence isn't settled, since its levels aren't, so these numbers are only for information. The atoms then move, by 2.5 amu^½ Å in mass-weighted distance, and give 0.70 eV to phonons, so the emission peaks at 3.22 eV. Of that relaxation, 0.30 eV is the correction for the cell's size, mostly for the ions' polarisation beyond it. The motion and its forces are only those within the cell. By the forces that set off that motion, the phonons' mean energy is 48 meV, and so the Huang–Rhys factor is 15. That makes the band 0.43 eV wide at half its height in the cold, and 0.51 eV at 300 K. The two states' parabolas cross 3.7 eV up, which is the classical barrier to capture without light. Any error in HSE06's gap passes into these energies.", "The levels on the other site are only for information, and are from r²SCAN's energies, counted from HSE06's valence-band top. On Lu2 it costs 0.32 eV more in mid-gap, and has (0/−1) at 0.86 eV, though that isn't settled. On Lu2 the levels aren't settled, since r²SCAN puts Lu's 4f levels so high that they make much of the valence-band top, and would take a hole that belongs elsewhere. So a lower state on another site may have been missed.", "The remaining notes are on the crystal's structure and ground state.", "Learned potentials relaxed some other structures of this formula and put them higher, and DFT didn't calculate them, so one may still be lower."], "on_the_method": {"known_error": "This sort of defect wasn't checked systematically, but donors' levels deeper than 0.1 eV were 0.4 eV from measured ones on average, and anion vacancies' 0.6 eV; formation energies were 0.5 eV off for Schottky and Frenkel pairs, nearly all in halides, and a like calculation of neutral oxygen vacancies was 0.8 eV off."}}, "run_times": {"this_property": ["Our DFT code, r²SCAN single point (28 atoms, 24 k-points): 40 s on 4 vCPUs (Intel Xeon Platinum 8259CL).", "Our DFT code, HSE06 single point with band energies (28 atoms, 12 k-points, bands at 3 k-points): 2.3 min on 16 vCPUs (AMD EPYC).", "Our DFT code, r²SCAN single point with band energies (28 atoms, 48 k-points, bands at 4 k-points): 24 s on 4 vCPUs (AMD EPYC 9R45).", "Our DFT code, r²SCAN DFPT Γ-point phonons, permittivity and Born charges with their ground state (28 atoms, 24 k-points, further k-points of its own for the field's response): 7 s on one H100 GPU.", "pydefect, finite-size charge corrections, 57 runs: 2 to 5 s each on 4 vCPUs, summing to 2.4 min.", "Its runs, timed or not, include those on the perfect crystal, and any on an element, but not those behind its hull of competing phases."]}}